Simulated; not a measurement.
{"material": "amorphous SiO₂/largely crystalline HfO₂ with an oxide layer of 75% Ta and 25% Ba", "family": "dipole layers between amorphous silica and largely crystalline hafnia", "design": {"dopant": "Ta", "codopant": "Ba", "share": 25}, "added_cations_1e14_per_cm2": {"Ba": 1.81, "Ta": 5.44}, "method": "Learned potentials made this structure. NEP89 quenched the two films, and PET-MAD relaxed them, and then, with every mass set to 25 u, melted the middle of the stack at 5000 K, held it at 3200 K for 4.5 ps, cooled it to 1400 K in 9 ps and then to 100 K, and relaxed it. r²SCAN at 500 eV (PAW, Γ point, dipole correction) then relaxed it for up to 12 steps, towards 0.12 eV/Å. Atoms tagged 0 stayed where the potentials put them, and those tagged 2 moved as one body. The undoped stacks' and crystalline oxides' values were calculated beforehand in the DFT code, with the same PAW files. A threshold shift is the vacuum step of a blank, which is the same stack with a layer of HfO₂, less this stack's.", "check_against_measurements": "This method missed its check: for six elements, differences between mean shifts were 0.32 V off, where 0.25 was allowed and predicting no change gives 0.44. That supports a large change's direction, and not its size. The other quantities are unchecked. No measured shift was compared for Ba.", "limits": "There is no silicon channel, gate metal or fixed charge, and the layer was put at the interface by hand. The potentials have no explicit long-range electrostatics. PET-MAD's energies favour large dipoles more than r²SCAN's do, so it probably exaggerates differences between layers. The slab's free faces can set its gap. The melt's height is fixed by an assumed volume for each oxide, which the added thickness mostly repeats.", "note": "This is one small glass. Its step scatters from glass to glass by 0.6 to 1.2 V, depending on the layer, so only the mean of many is a prediction. A state's shares are as the DFT code divides it among the atoms, and another division would give other shares.", "zero_of_the_shifts": "The blank only adds HfO₂ to HfO₂, which should shift nothing, yet its vacuum step lies 0.26 ± 0.05 V from that of the stack with no layer, for an unknown cause. So the zero of these shifts is unsure by about that much, and those from the blank were mostly more negative than the measured ones.", "threshold_shift_of_all_cells_V": {"mean": -0.51, "standard_error": 0.082, "cells": 127, "mean_from_the_stack_with_no_layer": -0.246}, "r2SCAN": {"vacuum_step_hafnia_less_silica_eV": -0.657, "slab_gap_eV": 3.82, "highest_filled_state_shares": {"O": 0.96, "Si": 0.0, "Hf": 0.04, "Ta": 0.0, "Ba": 0.0}, "lowest_empty_state_shares": {"O": 0.37, "Si": 0.0, "Hf": 0.15, "Ta": 0.48, "Ba": 0.0}, "threshold_shift_V": 0.11, "largest_force_left_eV_per_angstrom": 0.291, "dopants": {"Ba": {"effective_coordination_number": 4.26, "oxygen_bond_angstrom": 2.648, "share_of_its_oxygens_on_Si": 0.4, "share_of_its_oxygens_on_Hf": 0.8}, "Ta": {"effective_coordination_number": 5.05, "oxygen_bond_angstrom": 1.951, "share_of_its_oxygens_on_Si": 0.41, "share_of_its_oxygens_on_Hf": 0.52}}, "Si_O_Si_bridges": 40, "oxygens_on_one_Si": 16, "O_O_bonds": 0}, "structure_from_the_learned_potentials": {"cell_angstrom": [10.5, 10.5, 30.0], "elements": "O O Si Si O O O O O Si O O O Si Si Si O O Si O Si O O Si O Si O Si O O O O O O O Si Si O Si O Si Si Si O O O Si Si O Si O O O O Si O O Si O O O O O O Si O O O O O Si O Hf O O O O Hf Hf Hf O O O O O Hf O Hf O Hf O O O O Hf Hf O O Hf O O O Hf Hf Hf O O O O Hf O O Hf O O Hf Hf O O O O O O O O Hf O Hf O O O O Hf O O O Hf Hf O Hf O O Hf O O O O O Ta O O Ba Ta O O Ba O O Ta O Ta O Ta O O O Ta O O", "tags": "0101110001010011111010110011101101100000001000010100000110111011010100112212122211112121211122221212111212221122211211221221111211121221222112121111111111111111111111111", "positions_angstrom": [[4.548, 9.423, 6.363], [9.968, 3.505, 9.396], [1.286, 8.733, 8.972], [0.767, 2.608, 9.782], [4.572, 0.875, 13.677], [3.852, 1.97, 11.348], [8.358, 1.677, 8.533], [8.595, 7.397, 7.826], [8.01, 4.345, 7.638], [4.768, 6.645, 10.272], [7.079, 8.586, 5.873], [0.764, 1.647, 11.093], [4.397, 6.359, 8.75], [4.321, 5.8, 7.253], [3.547, 8.576, 12.156], [3.327, 1.044, 12.663], [8.984, 5.901, 10.092], [7.566, 3.881, 10.856], [7.653, 5.528, 10.956], [0.946, 1.65, 8.515], [9.348, 7.25, 9.253], [2.76, 8.645, 8.284], [6.245, 1.316, 9.914], [9.701, 9.887, 13.847], [8.089, 6.135, 5.647], [7.242, 4.876, 6.294], [4.738, 5.937, 13.872], [3.63, 2.788, 9.859], [4.805, 8.785, 13.214], [6.336, 0.711, 5.391], [4.305, 8.111, 10.753], [3.889, 5.656, 11.223], [6.229, 2.314, 7.43], [2.559, 3.146, 15.777], [2.861, 4.375, 13.299], [0.662, 1.818, 6.904], [0.393, 9.435, 6.297], [3.767, 2.085, 8.365], [6.037, 2.273, 5.833], [2.039, 2.406, 6.328], [8.977, 3.139, 8.102], [6.831, 1.205, 8.431], [0.335, 0.099, 11.326], [0.237, 0.528, 5.998], [6.647, 10.227, 7.81], [4.456, 2.57, 5.692], [3.451, 2.866, 6.948], [8.291, 9.368, 11.388], [1.895, 8.942, 5.855], [4.159, 4.996, 12.638], [9.952, 2.892, 6.819], [6.951, 3.549, 5.321], [3.434, 4.455, 7.23], [9.718, 8.455, 5.704], [8.378, 7.651, 6.239], [4.96, 3.66, 10.012], [2.147, 3.47, 9.963], [3.227, 8.516, 6.71], [8.681, 8.358, 10.215], [5.519, 4.046, 12.637], [0.492, 10.096, 12.876], [3.613, 6.975, 6.383], [2.171, 1.593, 13.612], [6.351, 6.312, 10.408], [6.135, 9.835, 6.313], [7.775, 5.918, 12.523], [0.512, 7.299, 9.149], [2.396, 7.601, 12.602], [0.296, 9.447, 7.91], [5.799, 5.492, 6.687], [1.505, 2.245, 14.944], [1.115, 9.57, 10.335], [1.521, 0.159, 23.149], [5.355, 8.914, 22.67], [4.407, 4.217, 19.564], [0.152, 0.163, 24.622], [8.018, 7.143, 17.353], [9.358, 1.909, 24.249], [1.52, 7.159, 23.148], [9.358, 8.908, 24.252], [1.636, 1.31, 18.555], [8.74, 9.917, 17.565], [1.475, 10.335, 20.996], [5.755, 6.638, 18.94], [5.401, 7.162, 24.628], [3.235, 4.949, 15.337], [8.212, 0.159, 24.677], [3.698, 5.956, 18.99], [2.632, 1.909, 22.865], [5.379, 2.717, 20.302], [3.732, 1.725, 20.412], [3.875, 7.41, 20.529], [0.153, 7.162, 24.622], [8.212, 3.66, 24.676], [4.105, 8.908, 24.253], [6.769, 7.16, 23.154], [9.484, 3.949, 16.505], [0.105, 5.415, 22.665], [0.167, 0.384, 17.711], [7.88, 1.91, 22.866], [1.272, 7.358, 20.959], [3.978, 9.765, 19.802], [1.856, 1.758, 20.412], [1.52, 3.66, 23.148], [7.451, 5.669, 20.046], [8.212, 7.158, 24.679], [5.401, 0.161, 24.627], [7.881, 5.41, 22.865], [2.667, 7.791, 18.278], [7.663, 0.239, 19.195], [7.883, 8.909, 22.866], [5.401, 3.661, 24.628], [4.104, 5.409, 24.254], [8.931, 10.224, 20.565], [6.044, 4.481, 15.669], [4.105, 1.908, 24.255], [6.299, 5.999, 17.039], [9.289, 4.504, 19.521], [0.106, 8.914, 22.666], [5.354, 5.414, 22.671], [4.181, 5.811, 16.988], [0.152, 3.661, 24.62], [2.96, 3.66, 24.676], [7.981, 1.946, 16.448], [9.774, 8.934, 15.199], [8.45, 3.176, 18.018], [9.453, 1.58, 18.747], [6.77, 0.158, 23.155], [1.658, 5.954, 15.273], [6.439, 9.182, 18.718], [7.968, 3.788, 14.043], [2.96, 0.159, 24.677], [8.016, 8.726, 16.173], [0.105, 1.914, 22.663], [2.634, 8.91, 22.862], [1.68, 5.436, 19.038], [9.357, 5.409, 24.25], [6.769, 3.66, 23.154], [5.354, 1.915, 22.67], [0.352, 5.33, 20.485], [0.711, 1.154, 15.917], [2.959, 7.159, 24.675], [10.039, 8.688, 20.694], [2.632, 5.41, 22.864], [1.301, 3.624, 21.032], [6.402, 10.396, 20.917], [6.729, 9.596, 11.609], [0.27, 3.129, 14.33], [6.662, 5.282, 14.078], [8.748, 8.915, 12.907], [9.239, 6.869, 20.329], [0.694, 5.95, 12.832], [9.016, 2.634, 15.034], [6.745, 2.019, 19.0], [6.775, 9.773, 14.986], [0.213, 6.5, 17.171], [6.835, 3.994, 21.016], [0.557, 9.12, 18.926], [5.557, 8.725, 20.325], [3.034, 10.132, 11.96], [2.47, 8.682, 19.859], [7.018, 6.816, 15.119], [6.188, 2.679, 11.257], [6.705, 1.48, 12.579], [9.227, 0.15, 11.039], [6.748, 7.33, 21.07], [6.035, 10.21, 13.339], [9.063, 0.842, 14.171], [7.076, 4.651, 18.26]]}, "structure_after_r2SCAN": {"cell_angstrom": [10.5, 10.5, 30.0], "elements": "O O Si Si O O O O O Si O O O Si Si Si O O Si O Si O O Si O Si O Si O O O O O O O Si Si O Si O Si Si Si O O O Si Si O Si O O O O Si O O Si O O O O O O Si O O O O O Si O Hf O O O O Hf Hf Hf O O O O O Hf O Hf O Hf O O O O Hf Hf O O Hf O O O Hf Hf Hf O O O O Hf O O Hf O O Hf Hf O O O O O O O O Hf O Hf O O O O Hf O O O Hf Hf O Hf O O Hf O O O O O Ta O O Ba Ta O O Ba O O Ta O Ta O Ta O O O Ta O O", "tags": "0101110001010011111010110011101101100000001000010100000110111011010100112212122211112121211122221212111212221122211211221221111211121221222112121111111111111111111111111", "positions_angstrom": [[4.548, 9.423, 6.363], [9.991, 3.502, 9.38], [1.286, 8.733, 8.972], [0.796, 2.624, 9.774], [4.811, 0.887, 13.589], [3.915, 1.96, 11.325], [8.358, 1.677, 8.533], [8.595, 7.397, 7.826], [8.01, 4.345, 7.638], [4.817, 6.648, 10.256], [7.079, 8.586, 5.873], [0.791, 1.666, 11.09], [4.397, 6.359, 8.75], [4.321, 5.8, 7.253], [3.715, 8.589, 12.21], [3.5, 1.043, 12.67], [8.995, 5.858, 9.972], [7.623, 3.865, 10.779], [7.7, 5.509, 10.872], [0.946, 1.65, 8.515], [9.36, 7.252, 9.256], [2.76, 8.645, 8.284], [6.228, 1.31, 9.897], [9.668, 10.142, 13.884], [8.089, 6.135, 5.647], [7.242, 4.876, 6.294], [4.975, 6.069, 13.743], [3.676, 2.794, 9.86], [5.008, 8.818, 13.231], [6.336, 0.711, 5.391], [4.392, 8.112, 10.772], [3.962, 5.643, 11.205], [6.229, 2.314, 7.43], [2.921, 3.344, 15.739], [3.075, 4.467, 13.389], [0.662, 1.818, 6.904], [0.393, 9.435, 6.297], [3.767, 2.085, 8.365], [6.037, 2.273, 5.833], [2.039, 2.406, 6.328], [8.977, 3.139, 8.102], [6.831, 1.205, 8.431], [0.336, 0.119, 11.27], [0.237, 0.528, 5.998], [6.647, 10.227, 7.81], [4.456, 2.57, 5.692], [3.451, 2.866, 6.948], [8.251, 9.484, 11.298], [1.895, 8.942, 5.855], [4.329, 5.045, 12.627], [9.952, 2.892, 6.819], [6.951, 3.549, 5.321], [3.434, 4.455, 7.23], [9.718, 8.455, 5.704], [8.378, 7.651, 6.239], [5.008, 3.659, 9.992], [2.184, 3.473, 9.958], [3.227, 8.516, 6.71], [8.788, 8.292, 10.365], [5.63, 4.023, 12.622], [0.405, 10.088, 12.816], [3.613, 6.975, 6.383], [2.378, 1.656, 13.632], [6.4, 6.301, 10.339], [6.135, 9.835, 6.313], [7.867, 5.914, 12.422], [0.512, 7.299, 9.149], [2.588, 7.613, 12.694], [0.296, 9.447, 7.91], [5.799, 5.492, 6.687], [1.821, 2.568, 14.856], [1.174, 9.59, 10.328], [2.098, 0.852, 23.052], [5.933, 9.606, 22.573], [4.836, 4.873, 19.624], [0.73, 0.856, 24.525], [8.297, 7.597, 17.284], [9.935, 2.602, 24.152], [2.097, 7.852, 23.051], [9.935, 9.6, 24.155], [2.196, 2.02, 18.474], [9.384, 10.442, 17.723], [2.072, 11.021, 20.894], [6.192, 7.207, 18.782], [5.978, 7.855, 24.531], [3.649, 5.154, 15.389], [8.79, 0.852, 24.581], [4.162, 6.589, 18.969], [3.21, 2.602, 22.769], [5.907, 3.395, 20.307], [4.305, 2.323, 20.312], [4.436, 8.125, 20.487], [0.731, 7.855, 24.526], [8.79, 4.353, 24.579], [4.682, 9.601, 24.156], [7.347, 7.852, 23.057], [9.883, 4.385, 16.396], [0.683, 6.108, 22.568], [0.691, 1.028, 17.795], [8.458, 2.602, 22.769], [1.84, 8.026, 20.873], [4.57, 10.428, 19.613], [2.436, 2.455, 20.332], [2.098, 4.352, 23.052], [7.948, 6.372, 19.831], [8.789, 7.851, 24.582], [5.978, 0.854, 24.53], [8.459, 6.103, 22.768], [3.216, 8.457, 18.204], [8.249, 0.929, 19.202], [8.461, 9.602, 22.769], [5.979, 4.354, 24.531], [4.682, 6.102, 24.157], [9.477, 10.863, 20.583], [6.043, 4.688, 15.662], [4.683, 2.601, 24.158], [6.587, 6.328, 16.906], [9.787, 5.19, 19.377], [0.683, 9.606, 22.569], [5.932, 6.107, 22.574], [4.51, 6.247, 16.99], [0.73, 4.354, 24.524], [3.537, 4.353, 24.579], [8.483, 2.283, 16.623], [9.754, 9.255, 15.24], [8.964, 3.781, 18.029], [10.002, 2.238, 18.838], [7.347, 0.851, 23.058], [2.058, 6.162, 15.344], [7.038, 9.836, 18.566], [8.178, 3.897, 14.133], [3.538, 0.852, 24.58], [8.156, 9.394, 16.578], [0.683, 2.607, 22.567], [3.211, 9.602, 22.765], [2.123, 6.142, 18.923], [9.934, 6.102, 24.154], [7.346, 4.353, 23.057], [5.931, 2.608, 22.573], [0.85, 6.001, 20.384], [0.893, 1.638, 15.89], [3.537, 7.852, 24.579], [10.607, 9.344, 20.619], [3.21, 6.102, 22.767], [1.864, 4.326, 20.928], [6.932, 11.067, 20.824], [6.676, 9.618, 11.406], [0.604, 3.456, 14.207], [6.86, 5.328, 14.039], [8.45, 9.426, 12.98], [9.772, 7.56, 20.191], [0.92, 5.913, 12.984], [9.412, 2.905, 15.106], [7.289, 2.682, 19.041], [6.892, 9.975, 15.118], [0.708, 7.289, 17.014], [7.383, 4.74, 20.899], [1.152, 9.771, 18.879], [6.102, 9.413, 20.231], [3.136, 10.121, 12.03], [3.045, 9.362, 19.777], [7.364, 6.799, 15.016], [6.261, 2.675, 11.243], [6.918, 1.465, 12.495], [9.254, 0.181, 10.87], [7.271, 7.997, 20.924], [6.295, 10.196, 13.318], [9.286, 1.174, 14.194], [7.495, 5.145, 18.151]]}, "run_times": ["melt and quench of 2 cells with the learned potential PET-MAD, 64 runs (169 atoms): 2,035 to 5,130 s each on 4 vCPUs (AMD EPYC, Intel Xeon).", "r²SCAN relaxation, 128 runs (169 atoms): 124 to 1,449 s each on 16 vCPUs (AMD EPYC, Intel Xeon).", "HSE06 single point, 4 runs (169 atoms): 440 to 736 s each on 16 vCPUs (AMD EPYC, Intel Xeon)."]}